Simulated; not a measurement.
{"film": "amorphous In–Ga–Zn oxide (In:Ga:Zn = 2:3:1)", "defect": "an oxygen vacancy", "method": "Plane-wave PAW DFT in VASP 6.6.1, with the potentials In_d, Ga_d_GW, Zn, O and H, at 450 eV, in a periodic amorphous cell of about 72 metal atoms, made self-consistent at the one k-point (¼, ¼, ¼). Each run begins with a rough one in PBEsol, which in a charged cell gives a BRMIX warning, as it starts from neutral atoms. Every run is a single point at a structure that r²SCAN relaxed in our DFT code, in a cell that a learned potential had quenched. A defect's structure is a minimum from a search about one site. It needn't be the lowest there, nor its charge the stable one. The cell has one defect for about 100 O, and a uniform background cancels any charge. Its O are matched to the perfect film's by the least movement, which also names any vacant site, and a distance from the defect is from the nearest of that site and its H. r²SCAN and LAK are meta-GGAs, and HSE06 is a screened hybrid. A shift is a core electron's binding energy, as XPS sees it, less its element's mean in the perfect cell. An initial-state shift has no hole, and is that of the depth of r²SCAN's 1s level, for the metals too. A shift with the hole comes from the cost in total energy of taking an electron from one atom's O 1s, In 3d, Ga 2p or Zn 2p shell and out of the cell, while the valence electrons relax, without spin, and the atoms and the other core electrons are held. That cost less the 1s level's depth is set against its mean over eight O, or two atoms of that metal, drawn at random from the perfect cell, and the difference is added to the initial-state shift. A defect's cell is aligned with the perfect one on the levels of the half of the atoms that lie furthest from the defect. The atoms described are any hydroxyl's O, the nearest metal to any H on metal and, where electrons are trapped, the nearby metal or pair of metals whose spheres gain most s electrons in r²SCAN. Beside an H, those must also match the metals that hold the electrons in our DFT code. If that leaves no O or no metal, the most changed one is added, which is that within 4 Å whose 1s level the defect moves most, up or down. In, Ga and Zn count as bonded to O within 2.65, 2.35 and 2.5 Å, and to H within 2.45, 2.2 and 2.25, and H to O within 1.3.", "film's_making": "The film is modelled by 8 cubic, periodic and stoichiometric cells of 174 atoms, with no surface and no hydrogen of their own. A learned potential cooled each from a melt, at 10 K/ps from 1,900 to 700 K, at no pressure. r²SCAN relaxed the cells to zero pressure, though a cube keeps a shear stress of about 1 GPa, and aged them: it put a vacancy (neutral, and +2) or a proton at each O, or a hydride beside each metal atom, relaxed, undid that and relaxed again, and kept any form that was over 0.04 eV lower with no O–O or metal–metal bond. A wider search can still find lower ones. A sputtered or ALD film isn't made so, and its structure may differ.", "known_errors": "An initial-state shift can have the wrong sign beside a defect: in our first 450 or so defects, r²SCAN's hole added 0.4 to 1.0 eV at a hydroxyl, and took 0.3 to 1.0 eV from a metal with trapped electrons, 0.2 ± 0.1 from a hydride's metal and 0.1 ± 0.2 from an O beside a vacancy. Beside a charged defect that was alone, with no free carriers, the shifts would be roughly 0.2 eV higher for each positive charge and lower for each negative one, which can be 100% of them, and that isn't added. The few drawn atoms leave the zero of the shifts with a hole unsure by about 0.04 eV, or 8% of a shift of 0.5 eV. In five defects' cells, a cutoff of 600 eV or four k-points moved r²SCAN's shifts by at most 0.01 eV, or 2% of their mean size. Between gases, such shifts were within about 5% of those of PySCF with all electrons, though each metal had only two or three gases. No larger cell was tried, and no second code has repeated a film.", "lab_check": "Against hydroxyls' measured O 1s shifts in eight crystalline hydroxides and oxyhydroxides, r²SCAN's were 14% (0.16 eV) off on average, mostly too small, which passes our bar of 25%. LAK's and HSE06's were 12% off. In amorphous InGaZnO₄, ZnGa₂O₄ and ZnAl₂O₄, seven separations of O 1s from a metal's line, less the same in that metal's own oxide, were 92% (0.23 eV) off in r²SCAN, which misses that bar, though the sources themselves scatter by 0.1 to 0.3 eV. The shifts of metal–metal bonds in GaSe and InSe had the right sign and were 33% too small, but are too few for a test. No shift at a vacancy or a hydride was checked.", "series": "XPS shifts: oxygen vacancies in amorphous In–Ga–Zn oxide (In:Ga:Zn = 2:3:1)", "cell": {"name": "cell 3, site 101", "atoms_with_no_defect": "In24 Ga36 Zn12 O102", "side_Å": 12.95, "film's_density_g/cm³": 5.81}, "charge": "+2", "metals_about_the_vacant_site_in_the_perfect_film": "Ga2Zn", "atoms_within_4_Å_of_the_defect_or_described_below,_by_their_numbers_in_this_cell,_xyz_in_Å": "the vacant site: 0.00 0.00 0.00; O 107: -1.55 0.19 0.72; Ga 32: -0.09 0.08 1.98; Zn 66: -1.46 -1.15 -1.05; O 80: 0.76 -1.51 1.63; Zn 68: -1.54 2.19 -0.31; O 78: -0.72 -0.25 -2.60; O 142: 0.21 2.76 -0.78; O 119: -0.29 -2.77 -0.81; O 90: 0.97 1.41 2.53; Ga 25: -0.17 -3.01 1.01; O 81: 2.26 1.18 -1.95; Ga 52: 2.75 -0.53 -1.61; O 163: 3.14 -1.30 0.00; O 140: -2.71 1.47 -1.68; Ga 56: -2.73 -0.04 2.22; Ga 28: 2.63 -1.60 1.74; O 104: -1.26 -0.22 3.41; O 159: 1.83 -1.69 -2.71; O 73: -2.02 -2.89 1.08; Ga 40: -1.88 1.04 -3.30; Ga 45: 0.44 -1.05 -3.78", "about_this_form": ["A wider search in r²SCAN has since found a lower form at this site and charge.", "The film doesn't go back once this defect is undone, so its changes include a lasting rearrangement."], "atoms": [{"line": "O 1s of atom 107", "is": "the most changed O within 4 Å", "neighbours_(and_how_many_O_each_metal_has)": "Ga at 1.92 Å (4 O), Ga at 1.93 Å (4 O), Zn at 2.22 Å (4 O), Zn at 2.25 Å (4 O)", "from_the_defect_Å": 1.72, "in_the_perfect_film": "Ga at 1.84 Å (4 O), Ga at 2.05 Å (5 O), Zn at 2.14 Å (5 O), Zn at 2.34 Å (4 O)", "moved_from_there_Å": 1.42, "initial-state_shift_in_r²SCAN_eV": 1.32, "of_which_the_change_from_the_perfect_film_eV": 1.05, "shift_with_the_hole_eV": {"r²SCAN": 1.12, "LAK": 1.16, "HSE06": 1.18}}, {"line": "Ga 2p of atom 56", "is": "the most changed metal within 4 Å", "neighbours": "O at 1.82, 1.82, 1.90 and 1.92 Å; nearest metal Ga at 2.65 Å", "from_the_defect_Å": 3.52, "in_the_perfect_film": "O at 1.84, 1.85, 1.87 and 1.87 Å; nearest metal In at 3.07 Å", "moved_from_there_Å": 0.48, "initial-state_shift_in_r²SCAN_eV": 0.76, "of_which_the_change_from_the_perfect_film_eV": 0.69, "shift_with_the_hole_eV": {"r²SCAN": 0.75, "LAK": 0.76, "HSE06": 0.81}}], "other_atoms_within_4_Å": {"columns": "the atom (and its neighbours), its distance from the defect in Å, its initial-state shift in r²SCAN, and the change in that from the perfect film, in eV", "rows": ["Ga 32 (4 O) 1.98 0.61 0.57", "Zn 66 (4 O, was 5 O) 2.14 0.62 0.57", "O 80 (Ga3) 2.35 1.17 0.43", "Zn 68 (4 O) 2.70 0.01 0.12", "O 78 (Ga2Zn) 2.71 0.21 0.35", "O 142 (In2Zn) 2.88 -0.29 0.27", "O 119 (InGaZn2) 2.90 0.23 0.23", "O 90 (InGa2) 3.06 0.43 0.37", "Ga 25 (4 O) 3.17 0.53 0.26", "O 81 (InGa2) 3.21 0.44 0.24", "Ga 52 (4 O) 3.23 0.49 0.26", "O 163 (InGa2) 3.40 0.35 -0.04", "O 140 (Ga2Zn) 3.51 0.60 0.78", "Ga 28 (4 O) 3.54 0.41 -0.12", "O 104 (InGa2Zn, was InGa2) 3.64 0.49 0.48", "O 159 (In2Ga2, was InGa2) 3.68 0.53 0.47", "O 73 (Ga2Zn) 3.69 0.18 0.32", "Ga 40 (4 O) 3.94 -0.30 0.28", "Ga 45 (4 O) 3.95 0.16 0.20"]}, "initial-state_shifts_in_r²SCAN_of_the_cell's_101_O": {"mean_change_from_the_perfect_film_of_the_12_within_4_Å_eV": 0.41, "greatest_eV": {"here": 1.32, "at_the_same_sites_in_the_perfect_film": 0.82}, "number_over_+0.8_eV": {"here": 5, "at_the_same_sites_in_the_perfect_film": 3}}, "rough_addition_to_the_shifts_beside_the_defect_if_it_were_alone,_with_no_background_or_free_carriers,_as_a_point_charge_in_the_film's_calculated_static_permittivity_eV": 0.4, "mean_seconds_for_one_hole_on_16_vCPUs,_with_the_last_two_starting_from_r²SCAN's_orbitals": {"the start in PBEsol": 248, "r²SCAN": 388, "LAK": 483, "HSE06": 2758}, "run_times": ["r²SCAN ground state, with core levels and field gradients, in VASP, 2 runs (173 to 174 atoms): 446 to 784 s each on 16 vCPUs (AMD EPYC).", "single points with a core hole in r²SCAN, then LAK, then HSE06, in VASP, 2 runs (173 atoms): 3,128 to 4,628 s each on 16 vCPUs (AMD EPYC, Intel Xeon).", "LAK ground state, with core levels and field gradients, in VASP (173 atoms): 626 s on 16 vCPUs (Intel Xeon).", "HSE06 ground state, with core levels and field gradients, in VASP (173 atoms): 3,015 s on 16 vCPUs (Intel Xeon)."]}